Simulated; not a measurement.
{"formula": "TaCoPd2", "space_group": "Amm2", "property": "altermagnetism and spin splitting", "method": {"name": "r²SCAN", "program": "dft", "known_error": "Its classing of a given order agreed with a second analysis for all 137 antiferromagnets in our tests, so it is as sure as the calculated order and structure."}, "notes": ["The values leave out spin–orbit coupling.", "The remaining notes are on the crystal's structure and ground state.", "r²SCAN puts the magnetic metals Cr, Fe and Co too low in energy beside many of their compounds, so one that has been made can seem unstable, most of all where that element is among its competing phases.", "r²SCAN can give a metal moments that are too large, or that the real one lacks, and can choose the wrong order."], "values": {"is_altermagnet": false, "largest_spin_moment_within_a_sphere_μB": 1.51, "best_other_order_less_best_altermagnet_meV_per_magnetic_atom": -30}, "structure": {"cell": {"a": 4.45, "b": 5.451, "c": 9.444}, "sites": [["Ta", "2a", 0, 0, 0], ["Ta", "2b", 0.5, 0, 0.3297], ["Co", "4d", 0, 0.2528, 0.2479], ["Pd", "2a", 0, 0, 0.4963], ["Pd", "2b", 0.5, 0, 0.8309], ["Pd", "4e", 0.5, 0.2509, 0.5869]], "relaxed_in": "r²SCAN", "starting_structure": "a guess, made by putting other elements into another crystal's structure, and relaxing or resizing it with learned potentials"}, "ground_state": {"method": "r²SCAN", "program": "dft", "energy_above_hull_meV_per_atom": 108, "magnetic_order": "antiferromagnetic"}, "notes_on_the_results": {"notes": ["In the calculated order, spins are parallel out to 2.69 Å, and opposed in all of the Co–Co pairs at 2.76 Å. The real crystal's pattern can be another.", "It isn't an altermagnet, since a translation takes one spin's atoms to the other's, which makes the two spins' bands the same at every k-point. Of the orders that were searched, the best altermagnet lies 30 meV per Co higher. That compares the best order of each sort on the structure and k-points of the search's rougher runs, and so leaves out what each gains by relaxing."]}}